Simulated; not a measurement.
{"material": "amorphous As₁₅Ge₁₄Se₆₆Te₅", "family": "infrared chalcogenide glasses", "design": {"base": "Se", "second": "Te", "second_percent": 5, "third": "As", "third_percent": 15, "fourth": "Ge", "fourth_percent": 14}, "nominal_atomic_percent": {"As": 15.0, "Ge": 14.0, "Se": 66.0, "Te": 5.0}, "method": "One cell of this glass, which learned potentials quenched from the melt and DFT then relaxed. One cell's values scatter about the glass's. The melts were cooled under a load, which was chosen to bring six trial glasses near their measured densities. So fast a quench leaves more disorder than a real glass has, and the composition may really crystallise or unmix. VASP then calculated the cells in r²SCAN+rVV10 at one k-point, without spin. A cell counts as relaxed if no force is over 0.15 eV/Å. A learned potential proposes how the ions follow a strain or a field, and directions in which it slides are pinned. That can leave one cell's modulus a fifth too high. The moduli are Voigt's averages, an upper bound. Neighbours are counted within 0.4 Å of the sum of their covalent radii but not across four-membered rings, and their means are over the atoms. The mean bond length averages each kind of bond's median. The formation energy is from the elements' crystals and molecules, whose runs had their own cutoff and k-meshes, with no correction. The electrons' responses are plain r²SCAN's. The spectrum is of independent electrons on a finer mesh, with the empty bands raised by HSE06's shift. Tauc's line is fitted where α is 100,000 to 400,000 per cm. The index is at 1550 nm, from that spectrum alone. The index leaves out the defects' absorption, below the Tauc gap or under 0.25 eV in r²SCAN. A nearly gapless cell's index can be a fifth from the others'.", "check_against_measurements": {"summary": "Against measurements on chalcogenide films and glasses, this method's mean error, and its root-mean-square error in a change, were: density 3% low and 4% (32 cases, and 1 with no value); Young's modulus 14% low and 20% (32 cases); index 7% high and 11% (18 cases); dielectric constant κ 4% high and 24% (8 cases, and 2 with no value); Tauc gap 22% low and 29% (27 cases). Over amorphous materials of all sorts, they were 1% high and 2% for 50 bond lengths, and 1% high and 13% for 53 coordination numbers. Between like materials the Tauc gap did no better than predicting no change. There were too few cases to judge dielectric constant κ. No formation energy or thermal conductivity was compared.", "properties": {"density": {"bar": "met", "least_change_taken_as_resolved": "10%"}, "Young's modulus": {"bar": "missed, with an error in a change of 20%, against a bar of 13% and 44% for predicting no change", "least_change_taken_as_resolved": "22%"}, "refractive index": {"bar": "missed, with an error in a change of 11%, against a bar of 3.5% and 22% for predicting no change", "least_change_taken_as_resolved": "13%"}, "mean bond length": {"bar": "missed, with an error in a change of 2.7% among films, against a bar of 2% and 22% for predicting no change", "least_change_taken_as_resolved": "4%"}, "mean coordination number": {"bar": "missed, with an error in a change of 13% (15% among films), against a bar of 10% and 69% for predicting no change", "least_change_taken_as_resolved": "17%"}}, "failed": {"Tauc gap, between like materials": "an error in a change of 29%, against a bar of 9% and 24% for predicting no change"}}, "atoms_in_the_cell": {"As": 16, "Ge": 14, "Se": 68, "Te": 5}, "density_g_per_cm3": 4.341, "youngs_modulus_gpa": 13.227, "mean_coordination": 2.447, "mean_bond_length_angstrom": 2.416, "formation_energy_ev_per_atom": -0.083, "bulk_modulus_gpa": 11.75, "shear_modulus_gpa": 5.039, "failures": [], "structure_from_the_learned_potential": {"cubic_cell_side_angstrom": 14.621, "positions_angstrom": {"As": [[2.72, 8.406, 0.295], [2.246, 0.776, 5.491], [3.201, 2.314, 8.761], [4.097, 11.767, 0.37], [11.794, 8.825, 3.291], [12.523, 1.029, 5.822], [8.735, 9.958, 4.652], [9.777, 6.227, 14.516], [12.137, 12.735, 4.242], [0.546, 2.896, 3.191], [8.447, 3.876, 11.921], [10.036, 3.26, 7.113], [3.192, 4.735, 2.242], [7.973, 10.949, 14.335], [13.22, 8.681, 9.791], [0.78, 1.924, 8.545]], "Ge": [[1.408, 13.87, 10.667], [5.894, 10.342, 6.959], [2.3, 10.706, 12.277], [5.26, 4.758, 4.905], [6.611, 7.753, 9.41], [6.977, 7.186, 2.642], [13.159, 2.506, 0.3], [12.689, 14.198, 14.051], [0.261, 7.945, 3.309], [6.58, 4.669, 7.662], [4.775, 12.625, 5.256], [10.014, 9.52, 10.417], [12.881, 4.067, 8.201], [10.414, 12.251, 1.276]], "Se": [[11.169, 9.975, 12.49], [11.062, 9.88, 5.375], [4.552, 3.097, 3.405], [6.276, 11.392, 1.559], [1.865, 10.156, 10.036], [13.336, 0.183, 3.718], [4.687, 4.871, 14.582], [2.6, 13.205, 4.533], [7.808, 2.612, 13.898], [13.56, 5.424, 10.125], [12.721, 12.237, 0.756], [0.085, 0.704, 0.03], [11.415, 5.281, 6.85], [6.424, 3.011, 9.393], [1.84, 8.362, 5.032], [1.604, 12.901, 12.824], [13.852, 10.025, 2.795], [11.143, 1.292, 14.603], [11.031, 7.755, 9.259], [11.501, 2.217, 8.78], [1.372, 4.83, 4.229], [14.422, 7.71, 7.958], [9.086, 13.103, 14.143], [11.612, 13.496, 6.464], [13.836, 0.313, 10.676], [5.27, 12.569, 7.565], [2.047, 2.857, 1.223], [13.499, 3.977, 13.045], [11.947, 7.125, 0.36], [3.252, 0.79, 10.643], [6.564, 13.891, 4.332], [9.968, 13.299, 3.332], [10.462, 2.083, 5.066], [13.153, 3.853, 2.214], [7.679, 1.194, 8.486], [4.311, 5.125, 7.066], [0.236, 3.631, 6.968], [8.776, 7.58, 4.175], [2.97, 5.596, 13.23], [7.643, 9.489, 10.707], [9.538, 10.03, 1.264], [9.744, 4.862, 1.869], [6.175, 13.838, 2.039], [7.403, 4.888, 2.02], [8.537, 0.182, 10.405], [10.532, 4.708, 12.773], [2.769, 10.326, 1.784], [5.534, 6.199, 10.883], [7.373, 6.025, 12.33], [4.576, 10.455, 12.999], [5.726, 14.099, 13.195], [4.944, 6.893, 3.892], [12.379, 7.989, 12.853], [12.945, 6.839, 4.081], [12.565, 13.345, 11.837], [4.767, 8.747, 8.313], [8.05, 6.509, 8.028], [1.103, 6.905, 1.335], [8.225, 10.058, 7.019], [7.393, 3.955, 5.563], [4.185, 1.147, 6.88], [1.721, 12.267, 8.9], [4.993, 10.301, 4.763], [0.734, 14.577, 7.198], [1.188, 4.895, 10.398], [6.407, 8.514, 0.819], [10.456, 11.481, 9.144], [1.008, 9.096, 13.383]], "Te": [[5.424, 2.02, 13.259], [12.995, 11.205, 8.967], [1.398, 3.534, 12.695], [0.179, 9.752, 6.42], [6.82, 13.059, 11.098]]}}, "structure_relaxed_by_dft": {"cubic_cell_side_angstrom": 14.652, "positions_angstrom": {"As": [[2.788, 8.387, 0.288], [2.391, 0.84, 5.694], [3.173, 2.203, 9.084], [4.059, 11.835, 0.204], [11.93, 9.024, 3.19], [12.686, 1.062, 5.604], [8.865, 9.984, 4.563], [9.468, 6.129, 14.31], [12.211, 12.745, 4.126], [0.43, 2.945, 3.575], [7.742, 4.511, 11.819], [10.157, 3.118, 6.956], [3.165, 4.702, 2.539], [7.913, 11.087, 14.284], [13.357, 8.5, 9.817], [0.735, 1.88, 8.65]], "Ge": [[1.328, 13.793, 10.952], [6.016, 10.3, 6.738], [2.222, 10.517, 12.265], [5.423, 4.83, 5.186], [6.609, 7.918, 9.486], [7.042, 7.146, 2.767], [13.098, 2.604, 0.511], [12.604, 14.356, 14.126], [0.373, 8.07, 3.367], [6.877, 4.536, 7.931], [4.8, 12.665, 5.09], [10.152, 9.605, 10.301], [12.986, 4.057, 8.149], [10.378, 12.312, 1.252]], "Se": [[11.265, 10.013, 12.402], [11.188, 9.987, 5.308], [4.581, 3.14, 3.79], [6.205, 11.471, 1.478], [1.872, 10.234, 9.937], [13.447, 0.109, 3.524], [4.522, 4.428, 0.138], [2.606, 13.336, 4.525], [7.733, 2.814, 13.546], [13.431, 5.263, 10.235], [12.692, 12.332, 0.732], [14.643, 0.834, 0.023], [11.518, 5.205, 6.761], [7.39, 2.737, 9.426], [1.956, 8.434, 5.083], [1.292, 12.598, 13.006], [14.045, 10.146, 2.764], [11.078, 1.446, 0.033], [11.136, 7.795, 9.16], [11.713, 2.076, 8.549], [1.33, 4.962, 4.423], [14.582, 7.602, 7.94], [9.023, 13.241, 14.198], [11.849, 13.552, 6.366], [13.82, 0.264, 10.75], [5.269, 12.46, 7.398], [1.972, 2.779, 1.673], [13.596, 4.4, 13.592], [11.583, 7.107, 0.215], [2.987, 0.885, 11.129], [6.534, 14.027, 4.182], [9.979, 13.324, 3.33], [10.541, 1.997, 4.889], [13.05, 3.825, 2.506], [7.947, 0.952, 7.872], [4.587, 4.975, 7.434], [0.445, 3.716, 7.115], [8.934, 7.579, 4.16], [2.969, 5.282, 13.314], [7.76, 9.758, 10.507], [9.48, 10.095, 1.145], [9.691, 4.805, 1.661], [5.986, 13.928, 1.921], [7.394, 4.821, 2.162], [8.354, 14.031, 9.54], [10.071, 4.86, 12.34], [2.609, 10.456, 1.566], [5.181, 6.831, 11.065], [6.787, 6.573, 12.759], [4.519, 10.402, 12.957], [6.147, 14.016, 12.824], [5.059, 6.944, 4.149], [12.328, 7.966, 12.832], [13.007, 7.023, 4.009], [12.344, 13.522, 11.913], [4.9, 8.673, 8.017], [8.208, 6.381, 8.685], [1.23, 6.923, 1.459], [8.346, 10.098, 6.921], [7.627, 4.092, 5.721], [4.206, 0.92, 7.342], [2.407, 12.419, 9.292], [5.132, 10.364, 4.522], [0.704, 0.012, 7.189], [1.046, 4.9, 10.571], [6.399, 8.478, 0.981], [10.81, 11.499, 8.984], [1.052, 8.774, 13.284]], "Te": [[5.408, 1.809, 13.516], [13.341, 11.11, 9.205], [1.144, 3.446, 12.805], [0.328, 9.77, 6.595], [5.982, 13.476, 10.366]]}}, "run_times": ["melt and quench on a learned NEP in LAMMPS, and an anneal on PET-MAD-S 1.6, 6 runs (97 to 103 atoms): 938 to 1,244 s each on 4 vCPUs (AMD EPYC).", "r²SCAN+rVV10 relaxation in VASP, 6 runs (97 to 103 atoms): 476 to 2,298 s each on 16 vCPUs (AMD EPYC).", "r²SCAN response to a field in VASP, 3 runs (97 to 103 atoms): 2,195 to 3,531 s each on 16 vCPUs (AMD EPYC).", "r²SCAN+rVV10 force constants in VASP, 3 runs (97 to 103 atoms): 457 to 668 s each on 16 vCPUs (AMD EPYC).", "r²SCAN+rVV10 elastic constants in VASP, 5 runs (97 to 103 atoms): 773 to 1,505 s each on 16 vCPUs (AMD EPYC, Intel Xeon).", "HSE06 levels in VASP, 4 runs (97 to 103 atoms): 160 to 1,700 s each on 16 vCPUs (AMD EPYC).", "r²SCAN optical spectrum in VASP, 4 runs (97 to 103 atoms): 467 to 1,348 s each on 16 vCPUs (AMD EPYC, Intel Xeon).", "r²SCAN response to a field in VASP, with no result: 141 s on 16 vCPUs (AMD EPYC).", "r²SCAN+rVV10 elastic constants in VASP, with no result: 1,362 s on 16 vCPUs (AMD EPYC)."]}